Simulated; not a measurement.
{"formula": "VW4Se10", "space_group": "R3m", "property": "relaxed structure and formation energy", "method": {"name": "r²SCAN+rVV10", "program": "our DFT code", "known_error": "On layered crystals in our tests, it missed measured formation enthalpies by 0.08 eV per atom and volumes by 1.9% on average. Its competing phases and elements may have used any of our builds. Put on one zero, their energies agreed within 0.13 meV per atom in nine of ten, but about one magnetic run in fifty ended in another state."}, "notes": ["A learned potential took the relaxation's first steps, and DFT finished it. No distortion of lower symmetry was looked for, except any that an order of spins or orbitals brings, so the crystal may be unstable against one.", "The values with spin–orbit coupling rest on a further run, with no atom moved and the spins started along c. All the others leave it out. In our tests on six compounds, our DFT code and VASP differed by 0.01 eV per atom on average in the coupling's effect on the formation energy.", "The hull is built from a list of measured and predicted phases of these elements, in the same method. Most of those were relaxed by a learned potential and then loosely by DFT, which in a few left the potential's cell as it was.", "In our tests the cohesive energies of 22 transition metals missed by 0.4 eV per atom on average, and a compound carries its elements' errors in proportion.", "A label such as W1 counts that element's sites, in the structure's order.", "The formation energy is relative to bcc V, bcc W and trigonal Se.", "Our list of phases has no other structure of this formula, so none was compared.", "r²SCAN+rVV10 can give a metal moments that are too large, or that the real one lacks, and can choose the wrong order."], "caution": "Some of these results are doubtful; see the notes after them.", "structure": {"cell": {"a": 3.308, "c": 98.1}, "sites": [["V", "3a", 0, 0, 0], ["W", "3a", 0, 0, 0.2], ["W", "3a", 0, 0, 0.3994], ["W", "3a", 0, 0, 0.6002], ["W", "3a", 0, 0, 0.7997], ["Se", "3a", 0, 0, 0.1161], ["Se", "3a", 0, 0, 0.1499], ["Se", "3a", 0, 0, 0.3171], ["Se", "3a", 0, 0, 0.3495], ["Se", "3a", 0, 0, 0.5163], ["Se", "3a", 0, 0, 0.5502], ["Se", "3a", 0, 0, 0.7157], ["Se", "3a", 0, 0, 0.7496], ["Se", "3a", 0, 0, 0.9166], ["Se", "3a", 0, 0, 0.9505]], "relaxed_in": "r²SCAN+rVV10", "before_relaxation": {"source": "a calculated one, made by putting other elements into a structure from the Materials Project or the Crystallography Open Database and relaxing it with the learned potential PET-OMat", "space_group": "R3m", "cell": {"a": 3.327, "c": 111.715}, "sites": [["V", "3a", 0, 0, 0], ["W", "3a", 0, 0, 0.2004], ["W", "3a", 0, 0, 0.3967], ["W", "3a", 0, 0, 0.6025], ["W", "3a", 0, 0, 0.799], ["Se", "3a", 0, 0, 0.1173], ["Se", "3a", 0, 0, 0.1474], ["Se", "3a", 0, 0, 0.319], ["Se", "3a", 0, 0, 0.3477], ["Se", "3a", 0, 0, 0.5187], ["Se", "3a", 0, 0, 0.5488], ["Se", "3a", 0, 0, 0.715], ["Se", "3a", 0, 0, 0.745], ["Se", "3a", 0, 0, 0.9208], ["Se", "3a", 0, 0, 0.9509]]}}, "values": {"formation_energy_eV_per_atom": -0.659, "energy_above_hull_meV_per_atom": 3, "cohesive_energy_eV_per_atom": 5.03, "band_gap_eV": 0.0, "states_at_fermi_level_per_eV_per_atom": 0.05, "unenhanced_sommerfeld_coefficient_mJ_per_K2_per_mol_of_atoms": 0.12, "density_g_per_cm3": 8.45, "volume_Å3_per_atom": 20.66, "magnetic_order": "ferromagnetic", "kind_of_order_is_decided_in_this_method": false, "net_moment_μB_per_formula_unit": 0.99, "formation_energy_with_spin_orbit_eV_per_atom": -0.64, "band_gap_with_spin_orbit_eV": 0.0, "states_at_fermi_level_with_spin_orbit_per_eV_per_atom": 0.06, "dimensions_of_bonding": 2, "is_polar": true, "nearest_neighbours_Å": {"V–Se": 2.48, "W–Se": 2.53}, "neighbours": {"V": "6 Se at 2.48 Å and 6 V at 3.31 Å [VSe₆ trigonal prism]", "W1, W2, W3 and W4": "6 Se at 2.53 Å and 6 W at 3.31 Å [WSe₆ trigonal prism]", "Se1, Se2, Se5, Se6, Se7, Se8, Se9 and Se10": "3 W at 2.53 Å", "Se3 and Se4": "3 V at 2.48 Å"}, "lowest_mixture_of_other_formulas": [{"formula": "WSe2", "space_group": "P6_3/mmc", "share_of_atoms": 0.8, "formation_energy_eV_per_atom": -0.614, "structure_is_from": "the Materials Project"}, {"formula": "V5Se8", "space_group": "C2/m", "share_of_atoms": 0.149, "formation_energy_eV_per_atom": -0.987, "structure_is_from": "the Materials Project"}, {"formula": "V2Se9", "space_group": "C2/c", "share_of_atoms": 0.051, "formation_energy_eV_per_atom": -0.471, "structure_is_from": "the Materials Project"}], "energy_above_that_mixture_meV_per_atom": 3}, "notes_on_the_results": {"notes": ["The states at the Fermi level are averaged over about 0.1 eV. Its bands overlap so little that this average may be what gives it most of them, so they and the Sommerfeld coefficient are only rough.", "The crystal's relaxation moved far from the starting structure.", "Through its 6 Se, V shares edges with 6 V. Through its 6 Se, each W shares edges with 6 W.", "The strongest bonds, judged by their lengths, form layers, and the shortest contact between those is Se–Se at 3.75 Å.", "The magnetic order is undecided, since the lowest states are too close to rank with confidence.", "The V ions lie on a symmetry axis and, by a rough count from the net moment, may have their d level partly filled, and no run started from a Jahn–Teller distortion that alternates from ion to ion. So r²SCAN+rVV10 could have missed a gap that needs such a distortion, or an order of the orbitals or charges.", "Any gap is under 0.05 eV, as the valence and conduction bands touch or nearly do.", "With spin–orbit coupling it has no gap, as the valence and conduction bands, of both spins together, touch. Without it there is none, as they overlap by at least 0.02 eV.", "Its bands, in r²SCAN+rVV10, touch or overlap only slightly, and that functional can close a real gap."]}, "run_times": {"relaxation_and_ground_state": ["The learned potential PET-OMat, first guess at the structure, which DFT may not use (15 atoms): 10 s on 4 vCPUs (AMD EPYC).", "Our DFT code, r²SCAN+rVV10 single point, 2 runs (15 atoms): 17 s (121 k-points, light settings) and 37 s (49 k-points, spin-polarised) on 4 vCPUs (AMD EPYC).", "Our DFT code, r²SCAN+rVV10 single point, 15 runs (spin-polarised, light settings): from 14 s (15 atoms, 121 k-points) to 3.2 min (30 atoms, 121 k-points) on 16 vCPUs (AMD EPYC), summing to 19 min.", "Our DFT code, r²SCAN+rVV10 single point (60 atoms, 400 k-points, spin-polarised, light settings): 8.8 min on 32 vCPUs (AMD EPYC).", "Our DFT code, r²SCAN+rVV10 relaxation, 5 runs (spin-polarised): from 39 s (15 atoms, 100 k-points, 7 steps) to 2.2 min (30 atoms, 256 k-points, 2 steps) on 16 vCPUs (AMD EPYC), summing to 5.1 min.", "Our DFT code, r²SCAN+rVV10 single point with band energies, 4 runs (15 atoms, 512 k-points, spin-polarised): from 42 s (bands at 16 k-points) to 77 s (bands at 88 k-points) on 16 vCPUs (AMD EPYC), summing to 3.6 min.", "Our DFT code, r²SCAN+rVV10 single point with density of states (15 atoms, 100 k-points, 800-point k-mesh for the density of states, spin-polarised): 89 s on 16 vCPUs (AMD EPYC).", "Our DFT code, r²SCAN+rVV10+SOC single point with density of states, 2 runs (15 atoms, 100 k-points, 800-point k-mesh for the density of states): 18 to 20 min each on 16 vCPUs (AMD EPYC).", "Our DFT code, r²SCAN+rVV10+SOC single point with density of states (15 atoms, 100 k-points, 800-point k-mesh for the density of states): 17 min on 32 vCPUs (AMD EPYC).", "Our DFT code, r²SCAN+rVV10+SOC single point with band energies, 2 runs (15 atoms, 100 k-points, bands at 15 k-points): 14 to 27 min each on 16 vCPUs (AMD EPYC).", "Together these used 43 vCPU-hours."]}}